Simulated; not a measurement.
{"formula": "ScAl", "space_group": "Pm-3m", "property": "dilute substitutional solute", "of": {"solute": "Mn"}, "method": {"name": "r²SCAN supercell, relaxed in a fixed cell and corrected for its strain", "program": "dft", "known_error": "In pure non-magnetic metals, plain r²SCAN missed 22 measured heats of solution by 0.13 eV on average and up to 0.5, 32 changes of volume by 0.6 Å³ and up to 3.8, with transition metals' the worst, and 18 bindings with a vacancy by 0.07 eV and up to 0.2, and all three heats at saturation were 0.3 to 0.7 eV too high; no compound was checked."}, "notes": ["One atom of Mn took the place of one of Al or Sc in a supercell of 54 atoms that repeats every 10.1 Å, and the atoms were relaxed in the fixed cell. Each of two unlike sites was calculated.", "The remaining notes are on the crystal's structure and ground state.", "A real form can lie above another if it is made at high pressure or temperature. DFT can also misrank two forms, as r²SCAN puts rutile above anatase, and hcp Co above bcc."], "caution": "The crystal's structure or ground state is in some doubt; see the notes after the results.", "values": {"replaces": "Al", "heat_of_solution_from_its_element_eV": -0.07, "chemical_potential_of_the_replaced_atom_for_that_heat_from_its_element_eV": -0.76, "heat_of_solution_at_saturation_eV": 0.3, "change_of_volume_Å3_per_solute_atom": 2.3, "solute_moment_μB": 3.9}, "structure": {"cell": {"a": 3.37}, "sites": [["Sc", "1a", 0, 0, 0], ["Al", "1b", 0.5, 0.5, 0.5]], "relaxed_in": "r²SCAN", "starting_structure": "a calculated one from the Materials Project"}, "ground_state": {"method": "r²SCAN", "program": "dft", "energy_above_hull_meV_per_atom": 6, "magnetic_order": "none"}, "notes_on_the_results": {"notes": ["Its heat of solution on Al is −0.07 eV, counted from antiferromagnetic δ-Mn (space group Im-3m, lower in r²SCAN than its usual form), so dissolving it gives off heat. That is for the growth of the host that favours the solute most, with a chemical potential, counted from the element at 0 K, of −0.76 eV for Al, in equilibrium with solid Sc₂Al from the Materials Project. The heat would be 0.41 eV on Sc, in the growth that favours each. So those differences needn't be site preferences. The Mn prefers the site of Al to that of Sc by 0.59 eV where the host is grown poorest in Al, and the site of Al to that of Sc by 0.37 eV where it is poorest in Sc. At saturation the heat on Al is 0.30 eV, with chemical potentials, counted from the elements at 0 K, of −0.37 eV for Mn and −0.76 eV for Al, in equilibrium with solid Sc₂Al from the Materials Project and solid Sc₂MnAl₃ from Alexandria. That heat depends on how stable solid Sc₂MnAl₃ really is, for which only a predicted structure was used. The higher the heat at saturation, the less dissolves.", "With the Mn on Al, relaxing moves the nearest atoms: 8 Sc by under 0.01 Å; 6 Al by 0.05 Å inwards. The Mn stays on the site, and as nearest neighbours has 8 Sc at 2.92 Å and 6 Al at 3.32 Å. By the cell's stress and the host's bulk modulus, each atom of Mn would swell the crystal by 2.3 Å³, or 12% of a mean atom's volume. The Mn has a moment of 3.88 μB. A real solute's may fluctuate or be screened, which this calculation can't show, and its size and heat depend on it. The cell has a net moment of 2.52 μB, along the solute's.", "On Sc the Mn would change the volume by −7.9 Å³, has a moment of 3.84 μB, and has 8 Al at 2.78 Å and 6 Sc at 3.37 Å.", "No site between the atoms was calculated. Each cell was relaxed again after the Mn had been pushed 0.3 Å off its place, so that no symmetry could hold it. That gained no more than 0.02 eV. A lower form may still have been missed. Zero-point motion and the entropy of vibrations are left out.", "The remaining notes are on the crystal's structure and ground state.", "The crystal lies 6 meV per atom above another structure of this formula, one from OQMD in space group Pbam."]}, "run_times": {"this_property": ["Choice of a supercell: 4 s on 16 vCPUs (AMD EPYC).", "r²SCAN single point (2 atoms, 3,456 k-points): 5 s on 4 vCPUs (AMD EPYC).", "r²SCAN single point, 2 runs (2 atoms, 3,456 k-points): 5 to 6 s each on 4 vCPUs (AMD EPYC).", "r²SCAN single point, 4 runs (54 atoms, spin-polarised): from 18 s (3×3×3 k-mesh) to 75 s (128 k-points) on 16 vCPUs (AMD EPYC), summing to 2.9 min.", "r²SCAN relaxation in a fixed cell, 8 runs (54 atoms, 3×3×3 k-mesh): from 12 s (3 steps) to 3.0 min (spin-polarised, 5 steps) on 16 vCPUs (AMD EPYC), summing to 7.4 min.", "Together these used 2.8 vCPU-hours.", "Its runs, timed or not, include those on the perfect crystal, but not any shared ones behind its elements' energies and its competing phases."]}}